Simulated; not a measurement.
{"formula": "KLi3Ca4Cl12", "space_group": "Im-3", "property": "relaxed structure and formation energy", "method": {"name": "r²SCAN+rVV10", "program": "dft"}, "notes": ["A learned potential took the relaxation's first steps, and DFT finished it. No distortion of lower symmetry was looked for, except any that an order of spins or orbitals brings, so the crystal may be unstable against one.", "The hull is built from a list of measured and predicted phases of these elements, in the same method. Most of those were relaxed by a learned potential and then loosely by DFT, which in a few left the potential's cell as it was.", "The formation energy is relative to bcc K, bcc Li, fcc Ca and Cl₂ molecules.", "Our list of phases has no other structure of this formula, so none was compared.", "The gap of a halide in r²SCAN+rVV10 is typically 25 to 35% too narrow, by our tests."], "structure": {"cell": {"a": 9.99}, "sites": [["K", "2a", 0, 0, 0], ["Li", "6b", 0, 0.5, 0.5], ["Ca", "8c", 0.25, 0.25, 0.25], ["Cl", "24g", 0, 0.1695, 0.3159]], "relaxed_in": "r²SCAN+rVV10", "before_relaxation": {"source": "a calculated one from the Alexandria database", "space_group": "Im-3", "cell": {"a": 10.133}, "sites": [["K", "2a", 0, 0, 0], ["Li", "6b", 0, 0.5, 0.5], ["Ca", "8c", 0.25, 0.25, 0.25], ["Cl", "24g", 0, 0.1692, 0.316]]}}, "values": {"formation_energy_eV_per_atom": -2.509, "energy_above_hull_meV_per_atom": 52, "cohesive_energy_eV_per_atom": 4.03, "band_gap_eV": 6.07, "gap_is_direct": false, "least_direct_gap_eV": 6.19, "density_g_per_cm3": 2.15, "volume_Å3_per_atom": 24.93, "magnetic_order": "none", "dimensions_of_bonding": 3, "is_polar": false, "nearest_neighbours_Å": {"Li–Cl": 2.5, "Ca–Cl": 2.71, "K–Cl": 3.58}, "neighbours": {"K": "12 Cl at 3.58 Å [KCl₁₂ icosahedron]", "Li": "4 Cl at 2.50 Å [LiCl₄ square, angles 85 to 95°]", "Ca": "6 Cl at 2.71 Å [CaCl₆ octahedron]", "Cl": "1 Li at 2.50 Å, 2 Ca at 2.71 Å and 1 K at 3.58 Å"}, "lowest_mixture_of_other_formulas": [{"formula": "KCa2Cl5", "space_group": "P2_1/c", "share_of_atoms": 0.4, "formation_energy_eV_per_atom": -2.702, "structure_is_by_analogy": true}, {"formula": "LiCl", "space_group": "Fm-3m", "share_of_atoms": 0.3, "formation_energy_eV_per_atom": -2.126, "structure_is_from": "the Materials Project"}, {"formula": "CaCl2", "space_group": "Pbca", "share_of_atoms": 0.3, "formation_energy_eV_per_atom": -2.808, "structure_is_by_analogy": true}], "energy_above_that_mixture_meV_per_atom": 52}, "notes_on_the_results": {"notes": ["Through its 4 Cl, Li shares corners with 8 Ca. Through its 6 Cl, Ca shares corners with 6 Li and 6 Ca (Ca–Cl–Ca 135°). That count leaves out K.", "The CaCl₂ in the mixture lies 10 meV per atom below a measured form, which is in space group Pnnm (COD 1011280).", "No moments survive from a start with parallel spins.", "The band gap is indirect, from H to Γ. The least direct gap lies at Γ."], "on_the_method": {"known_error": "On compounds with a large volume per atom in our tests, it missed measured formation enthalpies by 0.06 eV per atom and volumes by 1.7% on average. Its competing phases and elements may have used any of our builds. Put on one zero, their energies agreed within 0.13 meV per atom in nine of ten, but about one magnetic run in fifty ended in another state."}}, "run_times": {"relaxation_and_ground_state": ["The learned potential PET-MAD, first guess at the structure, which DFT may not use (20 atoms): 14 s on 4 vCPUs (AMD EPYC).", "r²SCAN+rVV10 single point (20 atoms, 3×3×3 k-mesh, spin-polarised): 26 s on 4 vCPUs (Intel Xeon).", "r²SCAN+rVV10 relaxation, 2 runs (20 atoms): 8 s (3×3×3 k-mesh, 5 steps) and 8 s (5×5×5 k-mesh, 2 steps) on 16 vCPUs (Intel Xeon).", "r²SCAN+rVV10 single point with band energies, 2 runs (20 atoms, 3×3×3 k-mesh): 6 s (bands at 25 k-points) and 12 s (bands at 14 k-points) on 16 vCPUs (Intel Xeon).", "Together these used 12 vCPU-minutes."]}}